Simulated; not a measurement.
{"film": "Mo5Si3", "face": "Mo₅Si₃(110)", "precursor": "Mo((CH3)3CN)2(N(CH3)2)2", "co_reactants": ["SiH3N(CH3)2"], "about": "A calculated cycle of thermal atomic layer deposition (ALD), in growth on one face of the film itself, so it says nothing of nucleation on another material. Its values are calculated, and use a measurement only where they say so. The precursor and the process may never have been tried, and volatility wasn't calculated. * marks an adsorbed species, (g) a gas and (s) a solid. Formulas show which atoms are joined, and no multiple bonds.", "caveat": "In rev-vdW-DF2's tests of this slab with Cl, CO and an adatom, a finer k-mesh than the energies' moved an energy of adsorption by up to 0.01 eV (0.7%), a wider cell (where the site was the same) by 0.010 eV (0.5%), and more held layers by 0.11 eV (5.8%), where the percentages are of those energies' mean size.", "series": ["Thermal ALD on Mo₅Si₃(110) with SiH3N(CH3)2, in which the metal's precursor changes", "Thermal ALD on Mo₅Si₃(110) from Mo((CH3)3CN)2(N(CH3)2)2, in which the co-reactant changes", "Thermal ALD from Mo((CH3)3CN)2(N(CH3)2)2 and SiH3N(CH3)2, in which the film or its face changes"], "conditions": "Mo((CH3)3CN)2(N(CH3)2)2 at 10 Pa for 2 s, then SiH3N(CH3)2 at 100 Pa for 10 s, each followed by 5 s in vacuum.", "method": {"slab": "The slab was cut from the crystal at rev-vdW-DF2's lattice (a = 9.661, c = 4.905 Å), and is 6.8 Å thick, with its lowest 39% of atoms held and Si outermost. In rev-vdW-DF2 it had the lowest surface energy of 18 endings of 3 low-index faces that aren't polar, each in its smallest cell, at chemical potentials midway between those of the film's equilibria with its two neighbouring solids.", "dft": "Plane-wave PAW DFT in our DFT code. Each adsorbed fragment and each step was calculated alone on a slab about 11 to 14 Å wide. Learned potentials proposed poses and paths, and rev-vdW-DF2 gave the structures and the adsorbates' harmonic vibrations. r²SCAN+rVV10, optB88-vdW and RPBE are single points on those. optB88-vdW is close kin to rev-vdW-DF2, so their agreement shows little. RPBE has no dispersion, and can leave a molecule unbound on those structures, which acts as a false barrier to its landing, so its kinetics means little for bulky precursors.", "network": "The steps were listed by rule: the loss of each ligand, the scissions of small fragments, chosen transfers of H and of ligands, and the ways to volatile products. A step outside that list may be faster. A metal complex or silane that any of our cycles doses is taken only in the pose in which it lands, even where a step makes it on the face. Some have a form that is lower by 0.2 to about 2 eV, so such a step can be far too slow. A larger ligand breaks down only by the one or two routes that a rough search with the learned potential PET-MAD found easiest, and takes H in one order. That choice matters: for one Ru precursor, adding other cycles' carbon fragments cut the growth 7 to 600 times, and the precursor's own deposition thousands of times.", "rates": "Harmonic transition-state theory, on the adsorbates' own modes less a saddle's lowest, with those under 50 cm⁻¹ raised to that, and ideal gases with their full entropy. There's no tunnelling, and equivalent paths count once. Diffusion and a molecule's landing in its adsorbed state are assumed to have no barrier. An atom joins or leaves a solid, with no barrier, as a bare adatom. On a flat face a lone one usually lies well above the solid, so the last ligand may leave more easily at a real step or island. A metal atom can also do so with one of the face's O, as at a kink, and in a further run with one halogen. Either can give etching, which may or may not be real. Where DFT's layers of a compound film's own elements, or of Al or Zn, gather into islands, atoms also pass straight between those and the solids, which can speed etching as well as growth, though a step's values are a lone adatom's. Other atoms first have to leave theirs.", "simulation": "Our own mean-field rate equations, with 15 sites a nm² and nothing fitted to measurements, ran from the clean face for up to 100 cycles. Residues can go on building up for thousands, so even a growth that isn't marked as still changing may later fall, or stop. By-products never return, one with a metal, Si or B but no C or H leaves no faster than its vapour pressure in that functional allows (where it isn't also a reactant, and the calculated solids and 100 Pa of O2 can make it up; RPBE's is often many powers of ten above the others', and can give false etching), and the face keeps its structure. In a cycle, residues stay on top and block the face, and a solid that their chemical potentials favour is only noted. The precursor was also run by itself, on the steps that all its cycles on this face share, and once more with its metal's carbides, nitrides, oxides and phosphides free to grow and one atomic layer of the film within reach. Any carbon of its own can also become graphite, with no barrier, in a third such run, and in no other. In those three its own O, and its N except on a nitride, are crowded as its other fragments are. No other solid has a surface of its own, so the model can miss the growth of an oxide that ends a real window. The cycles ended sooner only where they repeated exactly, or were very slow to integrate. Any others are marked as still changing if their deposit varied by over 5% plus 0.005 atoms a nm² in the last 30, unless they swing. A swing's mean can depend on the time steps. The metal and each calculated compound of the film's two elements can grow, with no barrier to nucleation or to mixing, though a bare metal atom reaches a compound only through its pure solid, and one atomic layer of the earlier film can react in each cycle, or in the whole of a reactant's run by itself. Many windows rest on that depth. Si or B that nothing takes up stays adsorbed, so its dose limits itself by assumption. Bare foreign adatoms that are under 1e-20 a site name no solid, unless the face also holds islands of them, or bare carbon chains.", "crowding": "A fragment's binding weakens as in DFT's layers of it, or of one with the same two or more atoms other than H, and steeply beyond the densest, which a small cell can make too sharp for a large ligand. Any other, and NH3, is raised by the layer's spreading pressure times its van der Waals footprint, and if it's volatile by at most its binding. Any attraction in DFT's layers is left out, unless single atoms gather into islands. A gas with a calculated vapour pressure counts as volatile above 1e-4 Pa, a sharp switch that can itself start or stop the growth. Only this cycle's own layers lend their curves, so another cycle on this face may crowd the same fragment differently. A molecule that may lie on top of the layer takes almost no room, so one that evaporates slowly can pile up past a layer. A metal complex's saddle is raised as its reactants are, and any other by the mean of its two sides. There are no hydrogen bonds between unlike species, so NH3 and H2O are hindered too much. In 5678 of our rev-vdW-DF2 calculations of a fragment or a saddle in a layer of another, made after this rule was chosen, the mean rise was 0.52 eV, and 0.80 eV by this rule, whose mean error was 0.50 eV (77% of the rises' mean size). 40% of those layers were of O, CO, Cl or F, and 75% on pure metals. A full layer can jam, since a step's products need their whole size in it, which can give a false lack of growth. Growth can be very sensitive to those sizes: making one residue 7% smaller cut one cycle's a hundredfold, and giving fragments that differ only in H their own sizes, in place of one, moved some onsets by over 200 K, in several functionals alike. The model also assumes that H crowds only H, that bare metal atoms crowd only each other, that a co-reactant's own O, N, halogen, Si, B, Al or Zn species crowd only each other (but for O beside a halide or oxide precursor), and that all the rest crowd each other. In DFT's layers those groups do crowd each other. The assumption stands in for a real layer's defects and for reactions on top of it, so the groups' amounts can add up to more than a real face holds. One further run has a single group. Where a layer was calculated in two cells, and its lone fragment binds more strongly in the wider one than in the narrower, that gain is left out, as is any smaller repulsion."}, "checks_against_measurements": ["This model missed our pass mark against published processes (70% of each outcome right, and temperatures within 50 K, better than guessing their median and 75% in order). So did an earlier version, whose cases guided its changes. It ran at its own doses, on flat faces, and is fitted to no case, but wasn't built blind to any. Growth counted, self-limited or not, at any temperature that the paper tried, unless one foreign solid stayed favoured. The figures are rev-vdW-DF2's. Its new cases are too few for a pass. Of 6 processes that grew the metal, it grew it in 3, but all of those are just old cases with one more dose. In 6 that grew an oxide or a nitride, it grew no metal, but nothing else either. For 7 precursors, its temperatures of decomposition were a mean 219 K from the published ones (42% of the absolute temperature; +162 K with its sign), or 120 K (23%; +40 K) if their carbon can become graphite, against 85 K for guessing their median. Many of the published ones are only upper bounds, and one is disputed. On the old cases, which are no test of the changes, it grew the metal in 19 of the 24 that did (RPBE in 4, and rev-vdW-DF2 in 2 if every adsorbate crowds every other), and wrongly in 3 of the 11 that didn't. It was off by 78 K (16%; +58 K) in 18 lowest reported temperatures of growth, against 47 K for guessing, and by 267 K (50%; +255 K) in 8 of decomposition, or 126 K (24%; +37 K) with graphite, against 86 K. Temperatures outside 50 to 650 °C count as those ends, and without graphite 9 of the 15 precursors didn't decompose below 650 °C. Most of the processes that grew the metal burn the ligands of Ru, Rh or Ir, and none confirms the model's growth from a chloride, or of a silicide or an aluminide.", "The model also missed our pass mark on published processes for Co, Cu, Ni, Pt, W and four nitrides, with no silicide or aluminide among them. They were listed beforehand, but the model was then changed after runs on closely related cycles, and a few weren't calculated. In rev-vdW-DF2 it grew the metal in 13 of 15 that did (7 if every adsorbate crowds every other, and 4 in RPBE), though two of those were only a Cu precursor's own decomposition. The count stayed at 13 until more of nitrogen's steps were added, which made it 14, but that came after these results had been seen, so the gain is no test. It grew the metal in just 2 of 12 more that had been set aside as poorer tests. It grew a conducting nitride in 2 of 10 that did, and only from 450 °C. Of 28 that gave an oxide, another nitride or nothing, it wrongly grew the conductor in 11 (4 with that crowding), and nothing in 14. With O₂ or O₃ as the only co-reactant, all 12 processes of Co, Cu, Ni and W really gave oxides, but it gave the metal in 7. It was off by a mean 122 K (23% of the absolute temperature; +89 K with its sign) in 11 lowest reported temperatures of growth, most of all on the nitrides, against 79 K for guessing their median. In 11 temperatures of decomposition, many only bounds and none on Cu or Ni, it was off by 264 K (51%; +264 K), or 135 K (26%; +84 K) with graphite, against 66 K. Those figures count as 650 °C the 2 that didn't grow below that, and the 7 that didn't decompose (1 with graphite).", "Against the tabulated enthalpies of 26 whole reactions of 12 precursors (halides, carbonyls and RuO₄), for each molecule of precursor, the mean absolute error was 1.57 eV (47% of the mean size) in rev-vdW-DF2, 1.59 (47%) in r²SCAN+rVV10, 1.94 (57%) in optB88-vdW and 1.76 (52%) in RPBE. Every one was too far uphill in every method, so the methods' spread doesn't show this error. VASP repeated three of them in all but RPBE, and was a further 0.05 to 0.36 eV uphill (2% to 13% of the error). In rev-vdW-DF2, 93 differences between them of over 0.3 eV (5.1 on average) were 15% off, and 95% had the right sign. So rev-vdW-DF2 missed our pass mark (0.5 eV and 15%). For 3 that burn two precursors' ligands, the mean absolute error was 5.53 eV (8.9% of the mean size) in rev-vdW-DF2, 4.46 (7.1%) in r²SCAN+rVV10, 5.67 (9.1%) in optB88-vdW and 4.88 (7.8%) in RPBE. So rev-vdW-DF2 missed our pass mark (the same).", "Against 15 barriers of small molecules on Ru, Rh, Ir and NiAl, derived from measurements (three are those of functionals that match molecular beams, one of them RPBE), the mean absolute error was 0.41 eV (46% of the mean size) in rev-vdW-DF2, 0.50 (55%) in r²SCAN+rVV10, 0.35 (39%) in optB88-vdW and 0.16 (18%) in RPBE. On average rev-vdW-DF2 put the 7 from the gas 0.56 eV (77%) too low, the 5 splittings on the surface 0.29 eV (31%) too low and the 3 recombinations 0.28 eV (22%) too high. In rev-vdW-DF2, 29 differences between them of over 0.2 eV (0.87 on average) were 58% off, and 86% had the right sign. So rev-vdW-DF2 missed our pass mark (0.2 eV and 25%, with differences under 50% off and 85% right in sign). RPBE met it. Trends between faces are barely tested. No measured case had a halogen, a precursor or a large ligand, or was on Mo or a silicide.", "Against 9 binding energies of H, O and small molecules on Ru, Rh and Ir, derived from measurements, the mean absolute error was 0.33 eV (29% of the mean size) in rev-vdW-DF2, 0.49 (43%) in r²SCAN+rVV10, 0.33 (29%) in optB88-vdW and 0.29 (25%) in RPBE. In rev-vdW-DF2, all of them were too strong. RPBE's error is mostly that of NH₃ and two alkanes, which it binds too weakly or not at all. In rev-vdW-DF2, 7 differences between them of over 0.2 eV (0.61 on average) were 25% off, and 100% had the right sign. So rev-vdW-DF2 missed our pass mark (0.2 eV and 25%, with differences under 50% off and 85% right in sign). Trends between faces are barely tested. No measured case had a halogen, a precursor or a large ligand, or was on Mo or a compound."], "this_network": {"fragments": 82, "steps": {"with a saddle": 115, "with no saddle on their lowest proposed path": 5, "with an estimated top": 3}, "layers": 17}, "how_steps_are_given": "Each functional's list is the reaction energy and the barrier (electronic, in eV), and log10 of the rate constant per second at 200, 300 and 400 °C. All are for the bare face, and count from reactants that lie apart, so crowding changes them. A rate is the constant times each reactant's coverage, and a landing's is for one site at its dose's pressure. The bonds and the prefactor are rev-vdW-DF2's, and the prefactor goes with the electronic barrier at 300 °C. The lists of fastest steps rank only scissions, chosen transfers and desorption, and not additions or most other reverse steps, which may be faster.", "cycle": {"simulation": "rev-vdW-DF2's at 425 °C", "outcome": "growth, off the film's composition, with solid SiC favoured; the deposit rises steeply with a longer dose of Mo((CH3)3CN)2(N(CH3)2)2, to several layers", "its last cycle's balance for each Mo atom, to two figures, without traces but with side reactions, which an endless supply of gas can make huge": "Mo((CH3)3CN)2(N(CH3)2)2(g) + 2 SiH3N(CH3)2(g) → MoSi2(s) + 2 CH3C(CH2)CH3(g) + 2 CH3NCH2(g) + 4 HCN(g) + 9 H2(g)", "route": "One closed route along that cycle's net flows, for one unit of MoSi2. Others run beside it, so its net reaction needn't be the balance.", "net": {"reaction": "Mo((CH3)3CN)2(N(CH3)2)2(g) + 2 SiH3N(CH3)2(g) → MoSi2(s) + 2 CH3C(CH2)CH3(g) + 2 CH3NCH2(g) + 4 HCN(g) + 9 H2(g)", "electronic energy, and free energy at 200, 300 and 400 °C with each gas at 1 bar, in eV": {"rev-vdW-DF2": [10.07, -0.94, -2.83, -4.74], "r²SCAN+rVV10": [11.18, 0.17, -1.72, -3.63], "optB88-vdW": [10.37, -0.64, -2.53, -4.44], "RPBE": [8.15, -2.86, -4.75, -6.66]}, "agreement": "The functionals agree on the sign at 300 °C, where they differ by up to 3.03 eV, or 102% of its mean size.", "by_other_methods": {"about": "Enthalpy at 298 K, partly from measurement. The gases and the solid's free atoms are in each method, in Gaussians, with rev-vdW-DF2's vibrations. The atoms condense by their elements' measured enthalpies of sublimation (CRC Handbook, 2000), and a compound forms from its elements in rev-vdW-DF2. It has no spin–orbit coupling, whose lowering of a heavy atom would put deposition further downhill. No rate or simulation uses it. Against the tabulated enthalpies of 12 reductions of gaseous halides and oxides by H₂, the mean absolute error was 0.46 eV (20% of the mean size) in ωB97M-V, 0.55 (23%) in ωB97M(2) and 0.35 (15%) in CCSD(T). So ωB97M-V missed our pass mark (0.5 eV and 15%). On the 26 reactions by which the slabs' methods were checked, the mean absolute error was 0.72 eV (21% of the mean size) in ωB97M-V, 0.85 (25%) in ωB97M(2) and 0.32 (9.4%) in CCSD(T). On the 3 that burn ligands, the mean absolute error was 1.68 eV (2.7% of the mean size) in ωB97M-V, 1.68 (2.7%) in ωB97M(2) and 0.32 (2.1%) in CCSD(T) (on the 1 that gave a value). No scored case had Rh or Ir.", "enthalpy_at_25_°C_eV": {"ωB97M-V": 6.91, "ωB97M(2)": 7.54}}}, "doses": [{"dose": "Mo((CH3)3CN)2(N(CH3)2)2", "sum": "Mo((CH3)3CN)2(N(CH3)2)2(g) + 2 Si* → MoSi2(s) + 2 CH3C(CH2)CH3(g) + 2 CH3NCH2(g) + 2 H2(g) + 2 N*", "steps": [{"step": "Mo((CH3)3CN)2(N(CH3)2)2(g) → Mo((CH3)3CN)2(N(CH3)2)2*", "rev-vdW-DF2": [-2.28, 0.0, 3.7, 3.6, 3.6], "r²SCAN+rVV10": [-2.6, 0.0, 3.7, 3.6, 3.6], "optB88-vdW": [-2.44, 0.0, 3.7, 3.6, 3.6], "RPBE": [0.24, 0.24, -9.9, -9.1, -8.6]}, {"step": "Mo((CH3)3CN)2(N(CH3)2)2* → Mo((CH3)3CN)2(N(CH3)2)* + N(CH3)2*", "note": "Its lowest proposed path had no saddle. Any further barrier is the height of a pose on that path over the lowest one.", "rev-vdW-DF2": [-1.38, 8.2, 8.9, 9.3], "r²SCAN+rVV10": [-1.34, 0.37, 8.4, 9.0, 9.4], "optB88-vdW": [-1.28, 0.41, 7.9, 8.6, 9.1], "RPBE": [-0.44, 0.77, 4.0, 5.4, 6.4], "log10_prefactor": 12.2}, {"step": "Mo((CH3)3CN)2(N(CH3)2)* → Mo((CH3)3CN)(N(CH3)2)* + (CH3)3CN*", "rev-vdW-DF2": [-1.6, 0.16, 11.6, 11.9, 12.0], "r²SCAN+rVV10": [-1.74, 0.05, 12.7, 12.7, 12.8], "optB88-vdW": [-1.46, 0.18, 11.4, 11.7, 11.9], "RPBE": [-0.98, 0.36, 9.4, 10.1, 10.5], "bonds_at_the_saddle": "Mo–N 2.74 Å", "log10_prefactor": 13.2}, {"step": "Mo((CH3)3CN)(N(CH3)2)* → Mo(N(CH3)2)* + (CH3)3CN*", "note": "Its lowest proposed path had no saddle. Any further barrier is the height of a pose on that path over the lowest one.", "rev-vdW-DF2": [-0.04, 0.42, 10.4, 11.4, 12.0], "r²SCAN+rVV10": [-0.02, 0.48, 9.7, 10.8, 11.5], "optB88-vdW": [-0.06, 0.33, 11.3, 12.1, 12.7], "RPBE": [-0.7, 0.0, 13.0, 13.1, 13.1], "log10_prefactor": 15.0}, {"step": "(CH3)3CN* → CH3C(CH2)(CH3)N* + H*", "times": "2", "rev-vdW-DF2": [0.05, 1.62, -3.8, -1.0, 0.9], "r²SCAN+rVV10": [0.02, 1.71, -4.8, -1.9, 0.2], "optB88-vdW": [0.08, 1.66, -4.3, -1.4, 0.6], "RPBE": [0.12, 1.77, -5.5, -2.4, -0.2], "bonds_at_the_saddle": "C–H 2.17 Å", "log10_prefactor": 13.2}, {"step": "CH3C(CH2)(CH3)N* → CH3C(CH2)CH3* + N*", "times": "2", "rev-vdW-DF2": [-0.22, 1.01, 3.7, 5.5, 6.8], "r²SCAN+rVV10": [-0.3, 1.05, 3.2, 5.1, 6.5], "optB88-vdW": [-0.25, 0.96, 4.3, 6.0, 7.2], "RPBE": [-0.5, 0.77, 6.2, 7.6, 8.6], "bonds_at_the_saddle": "C–N 2.49 Å", "log10_prefactor": 14.4}, {"step": "CH3C(CH2)CH3* → CH3C(CH2)CH3(g)", "times": "2", "rev-vdW-DF2": [1.36, 1.36, 4.0, 6.3, 8.0], "r²SCAN+rVV10": [1.5, 1.5, 2.5, 5.1, 7.0], "optB88-vdW": [1.37, 1.37, 3.9, 6.3, 7.9], "RPBE": [0.46, 0.46, 13.0, 13.1, 13.1], "log10_prefactor": 18.3}, {"step": "Mo(N(CH3)2)* → Mo(CH3NCH2)* + H*", "rev-vdW-DF2": [0.07, 0.8, 5.8, 7.0, 7.9], "r²SCAN+rVV10": [0.11, 0.89, 4.8, 6.2, 7.2], "optB88-vdW": [0.14, 0.87, 5.0, 6.4, 7.3], "RPBE": [0.66, 0.92, 4.5, 5.9, 7.0], "bonds_at_the_saddle": "C–H 1.66 Å", "log10_prefactor": 14.0}, {"step": "Mo(CH3NCH2)* → Mo* + CH3NCH2*", "rev-vdW-DF2": [0.02, 1.53, -2.9, -0.1, 1.8], "r²SCAN+rVV10": [-0.03, 1.6, -3.7, -0.8, 1.3], "optB88-vdW": [0.01, 1.54, -3.0, -0.2, 1.8], "RPBE": [0.03, 1.52, -2.9, -0.1, 1.9], "bonds_at_the_saddle": "Mo–N 3.74 Å", "log10_prefactor": 13.3}, {"step": "N(CH3)2* → CH3NCH2* + H*", "rev-vdW-DF2": [-0.28, 1.46, -1.0, 1.5, 3.2], "r²SCAN+rVV10": [-0.34, 1.46, -1.1, 1.4, 3.2], "optB88-vdW": [-0.23, 1.58, -2.3, 0.4, 2.3], "RPBE": [-0.11, 1.4, -0.4, 2.0, 3.7], "bonds_at_the_saddle": "C–H 1.42 Å", "log10_prefactor": 14.3}, {"step": "CH3NCH2* → CH3NCH2(g)", "times": "2", "rev-vdW-DF2": [2.3, 2.3, -5.1, -1.0, 1.9], "r²SCAN+rVV10": [2.45, 2.45, -6.7, -2.4, 0.7], "optB88-vdW": [2.28, 2.28, -4.9, -0.9, 2.0], "RPBE": [1.19, 1.19, 6.8, 8.8, 10.2], "log10_prefactor": 19.2}, {"step": "2 H* → H2*", "times": "2", "note": "Its top is the highest of several saddles.", "rev-vdW-DF2": [1.01, 1.18, 2.1, 4.3, 6.0], "r²SCAN+rVV10": [1.17, 1.29, 0.9, 3.4, 5.2], "optB88-vdW": [0.96, 1.14, 2.5, 4.7, 6.3], "RPBE": [0.86, 1.11, 2.8, 5.0, 6.5], "bonds_at_the_saddle": "H–H 0.76 Å", "log10_prefactor": 14.8}, {"step": "H2* → H2(g)", "times": "2", "rev-vdW-DF2": [0.06, 0.06, 11.4, 11.4, 11.3], "r²SCAN+rVV10": [0.05, 0.05, 11.5, 11.4, 11.4], "optB88-vdW": [0.07, 0.07, 11.3, 11.2, 11.2], "RPBE": [-0.01, 0.0, 12.2, 12.0, 11.8], "log10_prefactor": 11.9}, {"step": "Mo* → Mo(s)", "reaction_energy_eV": {"rev-vdW-DF2": -1.62, "r²SCAN+rVV10": -1.6, "optB88-vdW": -1.6, "RPBE": -1.41}}, {"step": "1/2 Mo(s) + Si* → 1/2 MoSi2(s)", "times": "2", "reaction_energy_eV": {"rev-vdW-DF2": -0.9, "r²SCAN+rVV10": -0.98, "optB88-vdW": -0.83, "RPBE": -0.88}}]}, {"dose": "SiH3N(CH3)2", "sum": "2 SiH3N(CH3)2(g) + 2 N* → 4 HCN(g) + 7 H2(g) + 2 Si*", "steps": [{"step": "SiH3N(CH3)2(g) → SiH3N(CH3)2*", "times": "2", "rev-vdW-DF2": [-1.5, 0.0, 5.0, 4.9, 4.9], "r²SCAN+rVV10": [-1.64, 0.0, 5.0, 4.9, 4.9], "optB88-vdW": [-1.41, 0.0, 5.0, 4.9, 4.9], "RPBE": [-0.54, 0.0, 5.0, 4.9, 4.4]}, {"step": "SiH3N(CH3)2* → SiH2N(CH3)2* + H*", "times": "2", "note": "Its lowest proposed path had no saddle. Any further barrier is the height of a pose on that path over the lowest one.", "rev-vdW-DF2": [-0.7, 0.0, 13.0, 13.1, 13.1], "r²SCAN+rVV10": [-0.7, 0.0, 13.0, 13.0, 13.1], "optB88-vdW": [-0.73, 0.0, 13.0, 13.1, 13.1], "RPBE": [-0.73, 0.0, 13.0, 13.1, 13.1], "log10_prefactor": 13.1}, {"step": "SiH2N(CH3)2* → SiHN(CH3)2* + H*", "times": "2", "rev-vdW-DF2": [-0.18, 0.71, 6.0, 7.3, 8.2], "r²SCAN+rVV10": [-0.24, 0.68, 6.4, 7.5, 8.4], "optB88-vdW": [-0.11, 0.74, 5.7, 7.0, 7.9], "RPBE": [-0.15, 0.7, 6.2, 7.4, 8.3], "bonds_at_the_saddle": "Si–H 1.87 Å", "log10_prefactor": 13.5}, {"step": "SiHN(CH3)2* → SiN(CH3)2* + H*", "times": "2", "rev-vdW-DF2": [-0.37, 0.49, 8.3, 9.2, 9.8], "r²SCAN+rVV10": [0.51, 8.0, 8.9, 9.6], "optB88-vdW": [0.47, 8.5, 9.3, 9.9], "RPBE": [-0.4, 0.48, 8.4, 9.2, 9.8], "bonds_at_the_saddle": "Si–H 2.96 Å", "log10_prefactor": 13.4}, {"step": "SiN(CH3)2* → N(CH3)2* + Si*", "times": "2", "rev-vdW-DF2": [0.06, 1.08, 0.4, 2.3, 3.7], "r²SCAN+rVV10": [0.1, 1.19, -0.8, 1.4, 2.9], "optB88-vdW": [0.12, 1.08, 0.4, 2.3, 3.7], "RPBE": [0.41, 1.5, -4.1, -1.3, 0.6], "bonds_at_the_saddle": "N–Si 2.24 Å", "log10_prefactor": 11.9}, {"step": "N(CH3)2* → CH3NCH2* + H*", "times": "2", "values": "as above"}, {"step": "CH3NCH2* → CH3NCH* + H*", "times": "2", "rev-vdW-DF2": [0.13, 1.14, 3.3, 5.3, 6.6], "r²SCAN+rVV10": [0.14, 1.23, 2.4, 4.5, 6.0], "optB88-vdW": [0.17, 1.18, 3.0, 5.0, 6.4], "RPBE": [0.13, 1.13, 3.5, 5.4, 6.7], "bonds_at_the_saddle": "C–H 1.90 Å", "log10_prefactor": 15.3}, {"step": "CH3NCH* → CH3NC* + H*", "times": "2", "rev-vdW-DF2": [0.4, 1.25, 2.8, 4.9, 6.5], "r²SCAN+rVV10": [0.39, 1.34, 1.8, 4.2, 5.8], "optB88-vdW": [1.2, 3.3, 5.4, 6.8], "RPBE": [0.21, 0.87, 6.9, 8.3, 9.3], "bonds_at_the_saddle": "C–H 1.72 Å", "log10_prefactor": 16.0}, {"step": "CH3NC* → CH2NC* + H*", "times": "2", "rev-vdW-DF2": [0.05, 0.86, 4.9, 6.2, 7.1], "r²SCAN+rVV10": [0.1, 0.94, 4.0, 5.4, 6.5], "optB88-vdW": [0.05, 0.87, 4.8, 6.1, 7.1], "RPBE": [-0.07, 0.84, 5.1, 6.3, 7.2], "bonds_at_the_saddle": "C–H 1.66 Å", "log10_prefactor": 13.7}, {"step": "CH2NC* → CN* + CH2*", "times": "2", "rev-vdW-DF2": [-0.47, 1.17, 0.2, 2.3, 3.8], "r²SCAN+rVV10": [-0.66, 1.13, 0.8, 2.8, 4.2], "optB88-vdW": [-0.51, 1.15, 0.5, 2.5, 4.0], "RPBE": [-0.35, 1.4, -2.2, 0.3, 2.1], "bonds_at_the_saddle": "N–C 2.04 Å", "log10_prefactor": 12.7}, {"step": "CH2* → CH* + H*", "times": "2", "rev-vdW-DF2": [-0.2, 0.59, 7.9, 8.8, 9.4], "r²SCAN+rVV10": [-0.19, 0.61, 7.6, 8.6, 9.2], "optB88-vdW": [-0.17, 0.64, 7.3, 8.3, 9.0], "RPBE": [-0.02, 0.67, 7.0, 8.0, 8.8], "bonds_at_the_saddle": "C–H 1.60 Å", "log10_prefactor": 13.9}, {"step": "CN* + H* → HCN*", "times": "2", "rev-vdW-DF2": [0.18, 1.22, 0.3, 2.5, 4.1], "r²SCAN+rVV10": [0.21, 1.3, -0.5, 1.9, 3.5], "optB88-vdW": [0.27, 1.29, -0.4, 1.9, 3.6], "RPBE": [0.36, 1.23, 0.2, 2.4, 4.0], "bonds_at_the_saddle": "C–H 1.39 Å", "log10_prefactor": 13.3}, {"step": "CH* + N* → HCN*", "times": "2", "rev-vdW-DF2": [0.75, 1.57, -3.5, -0.5, 1.5], "r²SCAN+rVV10": [0.85, 1.73, -5.2, -1.9, 0.3], "optB88-vdW": [0.79, 1.64, -4.2, -1.1, 1.0], "RPBE": [0.76, 1.64, -4.2, -1.1, 1.0], "bonds_at_the_saddle": "C–N 1.86 Å", "log10_prefactor": 13.3}, {"step": "HCN* → HCN(g)", "times": "4", "rev-vdW-DF2": [1.65, 1.65, -0.3, 2.7, 4.8], "r²SCAN+rVV10": [1.77, 1.77, -1.5, 1.7, 3.9], "optB88-vdW": [1.55, 1.55, 0.8, 3.6, 5.5], "RPBE": [0.86, 0.86, 8.2, 9.7, 10.7], "log10_prefactor": 17.3}, {"step": "2 H* → H2*", "times": "7", "values": "as above"}, {"step": "H2* → H2(g)", "times": "7", "values": "as above"}]}]}, "competing_reactions": {"fastest_steps_of_each_reactant_and_ligand": {"Mo((CH3)3CN)2(N(CH3)2)2*": [{"step": "Mo((CH3)3CN)2(N(CH3)2)2* → Mo((CH3)3CN)2(N(CH3)2)* + N(CH3)2*", "values": "as above"}, {"step": "Mo((CH3)3CN)2(N(CH3)2)2* → Mo(CH3C(CH2)(CH3)N)((CH3)3CN)(N(CH3)2)2* + H*", "rev-vdW-DF2": [-0.4, 1.08, 2.3, 4.1, 5.3], "r²SCAN+rVV10": [-0.46, 1.14, 1.6, 3.5, 4.8], "optB88-vdW": [-0.18, 1.17, 1.3, 3.2, 4.6], "RPBE": [1.19, 1.46, -1.7, 0.7, 2.4], "bonds_at_the_saddle": "C–H 1.58 Å", "log10_prefactor": 13.5}, {"step": "Mo((CH3)3CN)2(N(CH3)2)2* → Mo((CH3)3CN)2(N(CH3)2)2(g)", "rev-vdW-DF2": [2.28, 2.28, -0.3, 3.7, 6.4], "r²SCAN+rVV10": [2.6, 2.6, -3.8, 0.8, 4.0], "optB88-vdW": [2.44, 2.44, -2.0, 2.3, 5.3], "RPBE": [-0.24, 0.0, 13.0, 13.1, 13.1], "log10_prefactor": 23.7}], "SiH3N(CH3)2*": [{"step": "SiH3N(CH3)2* → SiH2N(CH3)2* + H*", "values": "as above"}, {"step": "SiH3N(CH3)2* → N(CH3)2* + SiH3*", "note": "In DFT further bonds parted beyond its top.", "rev-vdW-DF2": [-0.88, 0.52, 6.0, 7.0, 7.7], "r²SCAN+rVV10": [-0.83, 0.58, 5.3, 6.4, 7.2], "optB88-vdW": [-0.94, 0.49, 6.3, 7.2, 7.9], "RPBE": [-0.58, 0.64, 4.7, 5.9, 6.7], "bonds_at_the_saddle": "N–Si 2.43 Å", "log10_prefactor": 11.5}, {"step": "SiH3N(CH3)2* → SiH3N(CH3)2(g)", "rev-vdW-DF2": [1.5, 1.5, 1.9, 4.6, 6.5], "r²SCAN+rVV10": [1.64, 1.64, 0.4, 3.3, 5.4], "optB88-vdW": [1.41, 1.41, 2.9, 5.4, 7.1], "RPBE": [0.54, 0.54, 12.2, 13.0, 13.1], "log10_prefactor": 17.8}], "(CH3)3CN*": [{"step": "(CH3)3CN* → CH3C(CH2)(CH3)N* + H*", "values": "as above"}], "N(CH3)2*": [{"step": "N(CH3)2* → CH3NCH2* + H*", "values": "as above"}]}, "the_precursor_alone": {"about": "One dose and purge of the precursor on the clean face at 400 °C, in rev-vdW-DF2's simulation.", "gases_given_off_less_taken_up_per_nm2": {"H2(g)": 30, "HCN(g)": 16, "CH3C(CH2)CH3(g)": 15, "Mo((CH3)3CN)2(N(CH3)2)2(g)": -7.5, "CH3NCH2(g)": 5.6, "C2H2(g)": 0.0096}, "left_on_each_nm2": {"N*": 7.5, "CCC*": 0.71, "CN*": 0.2}, "one_of_its_routes": "1/4 Mo5Si3(s) + Mo((CH3)3CN)2(N(CH3)2)2(g) → 3/4 Mo3Si(s) + 2 CH3C(CH2)CH3(g) + 2 CH3NCH2(g) + 2 H2(g) + 2 N*", "steps": [{"step": "Mo((CH3)3CN)2(N(CH3)2)2(g) → Mo((CH3)3CN)2(N(CH3)2)2*", "values": "as above"}, {"step": "Mo((CH3)3CN)2(N(CH3)2)2* → Mo((CH3)3CN)2(N(CH3)2)* + N(CH3)2*", "values": "as above"}, {"step": "Mo((CH3)3CN)2(N(CH3)2)* → Mo((CH3)3CN)(N(CH3)2)* + (CH3)3CN*", "values": "as above"}, {"step": "Mo((CH3)3CN)(N(CH3)2)* → Mo(N(CH3)2)* + (CH3)3CN*", "values": "as above"}, {"step": "(CH3)3CN* → CH3C(CH2)(CH3)N* + H*", "times": "2", "values": "as above"}, {"step": "CH3C(CH2)(CH3)N* → CH3C(CH2)CH3* + N*", "times": "2", "values": "as above"}, {"step": "CH3C(CH2)CH3* → CH3C(CH2)CH3(g)", "times": "2", "values": "as above"}, {"step": "Mo(N(CH3)2)* → Mo(CH3NCH2)* + H*", "values": "as above"}, {"step": "Mo(CH3NCH2)* → Mo* + CH3NCH2*", "values": "as above"}, {"step": "Mo* → Mo(s)", "values": "as above"}, {"step": "Mo(N(CH3)2)* + N(CH3)2* → Mo(N(CH3)2)2*", "rev-vdW-DF2": [0.45, 0.98, 2.9, 4.7, 6.0], "r²SCAN+rVV10": [0.46, 1.01, 2.6, 4.5, 5.8], "optB88-vdW": [0.49, 0.96, 3.2, 5.0, 6.2], "RPBE": [0.73, 0.85, 4.4, 5.9, 7.0], "bonds_at_the_saddle": "Mo–N 3.44 Å", "log10_prefactor": 13.4}, {"step": "Mo(N(CH3)2)2* → Mo(CH3NCH2)(N(CH3)2)* + H*", "rev-vdW-DF2": [-0.5, 0.58, 7.9, 8.8, 9.4], "r²SCAN+rVV10": [-0.48, 0.65, 7.2, 8.2, 8.9], "optB88-vdW": [-0.49, 0.64, 7.3, 8.3, 9.0], "RPBE": [-0.46, 0.64, 7.3, 8.3, 9.0], "bonds_at_the_saddle": "C–H 1.59 Å", "log10_prefactor": 13.9}, {"step": "Mo(CH3NCH2)(N(CH3)2)* → Mo(N(CH3)2)* + CH3NCH2*", "rev-vdW-DF2": [-0.23, 2.5, 4.4, 5.7], "r²SCAN+rVV10": [-0.32, 1.04, 2.2, 4.1, 5.5], "optB88-vdW": [-0.23, 1.03, 2.3, 4.2, 5.6], "RPBE": [0.97, 2.9, 4.8, 6.0], "bonds_at_the_saddle": "Mo–N 2.66 Å", "log10_prefactor": 13.3}, {"step": "CH3NCH2* → CH3NCH2(g)", "times": "2", "values": "as above"}, {"step": "2 H* → H2*", "times": "2", "values": "as above"}, {"step": "H2* → H2(g)", "times": "2", "values": "as above"}, {"step": "3/4 Mo5Si3(s) → 5/4 Mo3Si(s) + Si*", "times": "3/5", "reaction_energy_eV": {"rev-vdW-DF2": 0.93, "r²SCAN+rVV10": 1.01, "optB88-vdW": 0.9, "RPBE": 0.94}}, {"step": "5/3 Mo(s) + Si* → 1/3 Mo5Si3(s)", "times": "3/5", "reaction_energy_eV": {"rev-vdW-DF2": -1.21, "r²SCAN+rVV10": -1.34, "optB88-vdW": -1.14, "RPBE": -1.21}}]}, "by_thermodynamics": {"about": "Each reactant's most favourable overall reaction by itself or with the film, whatever its rate, among the calculated solids and this network's gases, by rev-vdW-DF2's free energy at 300 °C.", "Mo((CH3)3CN)2(N(CH3)2)2": {"reaction": "19/7 Mo5Si3(s) + Mo((CH3)3CN)2(N(CH3)2)2(g) → 18/7 MoSi2(s) + Si3N4(s) + 12 MoC(s) + 15 H2(g)", "electronic energy, and free energy at 200, 300 and 400 °C with each gas at 1 bar, in eV": {"rev-vdW-DF2": [-3.82, -13.99, -15.39, -16.83], "r²SCAN+rVV10": [-2.81, -12.99, -14.38, -15.83], "optB88-vdW": [-3.96, -14.14, -15.53, -16.98], "RPBE": [1.77, -8.41, -9.8, -11.25]}, "agreement": "The functionals agree on the sign at 300 °C, where they differ by up to 5.73 eV, or 42% of its mean size."}, "SiH3N(CH3)2": {"reaction": "0.6071 Mo5Si3(s) + SiH3N(CH3)2(g) → 1.036 MoSi2(s) + 1/4 Si3N4(s) + 2 MoC(s) + 9/2 H2(g)", "electronic energy, and free energy at 200, 300 and 400 °C with each gas at 1 bar, in eV": {"rev-vdW-DF2": [-1.51, -3.78, -4.09, -4.43], "r²SCAN+rVV10": [-1.34, -3.61, -3.93, -4.26], "optB88-vdW": [-1.42, -3.69, -4.01, -4.34], "RPBE": [-0.29, -2.55, -2.87, -3.2]}, "agreement": "The functionals agree on the sign at 300 °C, where they differ by up to 1.22 eV, or 33% of its mean size."}}, "decomposition_in_the_gas": {"method": "Single points in Gaussian bases in our DFT code, on PBE0-D3(BJ) structures, for the single steps that a search with the learned potential OrbMol-v2 found likeliest. Saddles have transition-state theory's rates, and bonds that break without one a ceiling, from rejoining at every collision. The rates are for 10 Pa of the vapour in 100 Pa of N2, and are forward ones alone, so less is lost where the products rejoin. Surfaces, chains and routes of several steps aren't counted, and can be far faster. Against 5 measured rates of silanes' and aluminium alkyls' eliminations at high pressure, the rates were off by a mean factor of 18.1 in ωB97M-V, 19.8 in PBE0-D3(BJ) and 86.0 in r²SCAN-D4. As free-energy barriers, in ωB97M-V, 8 differences between them of over 0.2 eV (0.68 on average) were 29% off, and 100% had the right sign. So ωB97M-V missed our pass mark (tenfold, with differences under 50% off and 85% right in sign). No transition metal's rate was checked, nor the slowing at low pressure. These rates aren't in the simulation.", "Mo((CH3)3CN)2(N(CH3)2)2": {"fastest_at_400_°C": "Mo((CH3)3CN)2(N(CH3)2)2 → Mo(CH3C(CH3)N)((CH3)3CN)(N(CH3)2)2 + CH3", "log10 of a ceiling on the calculated channels' forward rate per second at 200, 300 and 400 °C": {"ωB97M-V": [-6.4, -2.9, 0.1], "PBE0-D3(BJ)": [-5.2, -2.0, 0.5], "r²SCAN-D4": [-5.2, -1.6, 1.5], "ωB97M(2)": [-6.3, -3.0, -0.6]}}, "SiH3N(CH3)2": {"fastest_at_400_°C": "SiH3N(CH3)2 → SiHN(CH3)2 + H2", "log10 of the calculated channels' forward rate per second at 200, 300 and 400 °C": {"ωB97M-V": [-14.8, -9.8, -6.3], "PBE0-D3(BJ)": [-13.4, -8.7, -5.3], "r²SCAN-D4": [-12.9, -8.3, -4.9], "ωB97M(2)": [-15.8, -10.6, -7.0], "CCSD(T)": [-15.0, -10.0, -6.5]}}}}, "simulated_growth": {"about": "Simulated every 25 °C. Growth is the metal's atoms a nm² in the last cycle, and counts from 0.15. It's unlimited, as in chemical vapour deposition, if it's over 30 or if a dose of the precursor by itself still deposits over a quarter as much after 200 to 1,900 s of it, on the shared steps, which lack any traps or routes that this cycle's add. That deposit may then still be changing, by tenfold or more. What one reactant deposits otherwise is named at about that share, and etching is a net loss of the metal. Such rates assume an endless supply of gas. Self-limited growth needn't be saturated, since the cycle may clear the residues that stop a reactant by itself. A window is where growth is self-limited, the metal's share of the deposit is within 9 at.% of the film's, the precursor doesn't go on depositing with its residues, and no foreign solid is named. One is named only if it's favoured at the end of every dose (in unlimited growth, of the precursor's), among the elements and the incomplete set of compounds, nearly all binary, that were calculated. The face also has to hold over one atom a nm² of each of its foreign elements, even if only in whole ligands, so a solid may be favoured within a window too. Of several, the one that gains most for each of its atoms is named, though another may be more stable. Where the cycles swing, and no solid passes that test in all of them, one that passes it in over half of them is named. Wherever growth passed those tests as self-limited, up to five cycles were also run with the precursor's dose 100 times as long, and likewise with that of any co-reactant with Al or Zn. The precursor's part of a deposit is its metal, and that co-reactant's is all the rest. Unless that part was then under 4.5 atoms a nm², or under 7.5 times the usual growth, whole runs followed with the dose 10 and 100 times as long, and one that swings gives its mean. A rise from one length to the next is steep if each usual dose's length adds over 0.15 atoms a nm², and over a quarter of the usual growth. Growth doesn't count as self-limited where that part passes 45 atoms a nm² (80 for the precursor on a metal, with a co-reactant of Si or B, or with one of Al or Zn where the precursor alone deposits under 0.15) with or after a steep rise, even if it then levels off. Where the hundredfold dose gave under 45, but over 13.5 and over 22.5 times the usual growth, a dose 1,000 times as long was run too, which counts only if its own rise is steep. All those runs start from the clean face, which a longer dose can poison sooner, so a rise can be missed. The amounts are given up to 400 °C, and not for the further runs. All four functionals put every checked deposition from a halide, a carbonyl or RuO4 too far uphill, by about half of its enthalpy's mean size, so a lack of growth, or etching, may be false even where they agree.", "doubt": "Any metal from the precursor by itself grows at this compound face's rates, though it would soon cover the face, so such growth may be false. At 425 to 450 °C in rev-vdW-DF2; 500 to 550 °C in r²SCAN+rVV10; 375 to 475 °C in optB88-vdW the deposit rises in step with the precursor's dose, though the precursor alone deposits almost nothing. That run has only the shared steps, and may crowd the precursor's own O, N or Si differently, so either result may be false. The precursor's carbon has no sink in the model's main runs, so any that stays shuts the face, and limits the growth by assumption. A lack of deposition by the precursor alone, or a window's upper end, is therefore no sign that it's stable. In the other limit, if its carbon can also become graphite with no barrier, which may be too easy, the precursor alone first goes on depositing at 475 °C in rev-vdW-DF2. Only bare C atoms and chains become graphite, so any other fragments can jam the face, and delay that by over 100 K. At 375 °C in optB88-vdW the cycles don't settle, but swing, and their mean is given. Such swings need the model's uniform layer, and may not be real.", "rev-vdW-DF2": {"outcomes": {"50 °C": "no growth of Mo5Si3, with solid Si3N4 favoured", "75 °C": "no growth of Mo5Si3, with solid C favoured", "100 to 250 °C": "no growth of Mo5Si3, with solid Si3N4 favoured", "275 to 400 °C": "no growth of Mo5Si3, with solid SiC favoured", "425 to 475 °C": "growth, off the film's composition, with solid SiC favoured; the deposit rises steeply with a longer dose of Mo((CH3)3CN)2(N(CH3)2)2, to several layers", "500 °C": "unlimited growth, off the film's composition, with solid Si3N4 favoured; the precursor by itself deposits more if its residues can form MoN", "525 to 650 °C": "unlimited growth, off the film's composition, with solid SiC favoured"}, "°C": [100, 150, 200, 250, 300, 350, 400], "Mo in a cycle": [0, 0, 0, 0.069, 0.023, 0.012, 0.089], "Si in a cycle": [0, 0, 0, 0.14, 0.046, 0.024, 0.18], "Mo from the precursor alone, with no sink for its carbon": [0, 0, 0, 0.012, 0.012, 0, 0], "Mo from the precursor alone, if its residues can form solids, and its carbon graphite, with no barrier": [0, 0, 0, 0.018, 0.01, 0, 0], "still_changing_in_the_last_cycle": "275 to 375 and 500 to 575 °C", "earlier_cycles_that_did_grow_where_the_last_doesn't,_if_ten_or_more": {"275 °C": 20, "300 °C": 24, "325 °C": 20, "350 °C": 23, "375 °C": 28}, "where_the_layer_swings_from_cycle_to_cycle_so_that_the_last_ones'_mean_is_given": "400 °C", "C left in broken ligands by its first dose": [1.6, 0.53, 1.6, 2.5, 1.6, 1.6, 2.3], "at_400_°C_where_the_cycles_give_no_growth": {"left_on_each_nm2": {"Si*": 18, "CCC*": 5.3}}}, "r²SCAN+rVV10": {"outcomes": {"50 to 75 °C": "no growth of Mo5Si3, with solid Si3N4 favoured", "100 °C": "no growth of Mo5Si3, with solid C favoured", "125 to 275 °C": "no growth of Mo5Si3, with solid Si3N4 favoured", "300 to 400 °C": "no growth of Mo5Si3, with solid SiC favoured", "425 °C": "growth, off the film's composition, with solid SiC favoured; the deposit rises steeply with a longer dose of Mo((CH3)3CN)2(N(CH3)2)2, to several layers", "450 °C": "growth, off the film's composition, with solid Si3N4 favoured; the deposit rises steeply with a longer dose of Mo((CH3)3CN)2(N(CH3)2)2, to several layers", "475 to 550 °C": "growth, off the film's composition, with solid SiC favoured; the deposit rises steeply with a longer dose of Mo((CH3)3CN)2(N(CH3)2)2, to several layers", "575 °C": "no growth of Mo5Si3, with solid SiC favoured; the precursor by itself deposits more if its residues can form MoN", "600 °C": "growth, off the film's composition, with solid SiC favoured; the deposit rises steeply with a longer dose of Mo((CH3)3CN)2(N(CH3)2)2, to several layers", "625 °C": "no growth of Mo5Si3, with solid SiC favoured", "650 °C": "unlimited growth, off the film's composition, with solid C favoured"}, "°C": [100, 150, 200, 250, 300, 350, 400], "Mo in a cycle": [0, 0, 0, 0, 0.042, 0.0089, 0.017], "Si in a cycle": [0.014, 0, 0, 0, 0.084, 0.018, 0.033], "Mo from the precursor alone, with no sink for its carbon": [0, 0, 0, 0, 0.014, 0, 0], "Mo from the precursor alone, if its residues can form solids, and its carbon graphite, with no barrier": [0, 0, 0, 0, 0.021, 0.018, 0], "still_changing_in_the_last_cycle": "125, 275 to 400, 450 and 525 to 650 °C", "earlier_cycles_that_did_grow_where_the_last_doesn't,_if_ten_or_more": {"325 °C": 18, "350 °C": 15, "375 °C": 15, "400 °C": 20}, "where_the_layer_swings_from_cycle_to_cycle_so_that_the_last_ones'_mean_is_given": "425 and 475 °C", "C left in broken ligands by its first dose": [1.5, 0.083, 0.22, 1.0, 1.1, 1.7, 1.5], "at_400_°C_where_the_cycles_give_no_growth": {"left_on_each_nm2": {"Si*": 18, "CCC*": 5.3, "N*": 0.39}}}, "optB88-vdW": {"outcomes": {"50 °C": "no growth of Mo5Si3, with solid Si3N4 favoured", "75 °C": "no growth of Mo5Si3, with solid C favoured", "100 to 150 °C": "no growth of Mo5Si3, with solid SiC favoured", "175 to 250 °C": "no growth of Mo5Si3, with solid Si3N4 favoured", "275 to 300 °C": "self-limited growth, off the film's composition, with solid Si3N4 favoured", "325 to 350 °C": "no growth of Mo5Si3, with solid SiC favoured", "375 °C": "growth, off the film's composition, with solid SiC favoured; the deposit rises steeply with a longer dose of Mo((CH3)3CN)2(N(CH3)2)2, to several layers", "400 to 450 °C": "growth, off the film's composition, with solid Si3N4 favoured; the deposit rises steeply with a longer dose of Mo((CH3)3CN)2(N(CH3)2)2, to several layers", "475 °C": "growth, off the film's composition, with solid C favoured; the deposit rises steeply with a longer dose of Mo((CH3)3CN)2(N(CH3)2)2, to several layers", "500 °C": "unlimited growth, off the film's composition, with solid Si3N4 favoured", "525 to 575 °C": "unlimited growth, off the film's composition, with solid Si3N4 favoured; a dose converts or removes nearly all of the main solid within reach, so the amounts may depend on that assumed depth", "600 °C": "growth, off the film's composition, with solid C favoured; the deposit rises steeply with a longer dose of Mo((CH3)3CN)2(N(CH3)2)2, to several layers", "625 °C": "unlimited growth, off the film's composition, with solid Si3N4 favoured", "650 °C": "unlimited growth, off the film's composition, with solid C favoured"}, "°C": [100, 150, 200, 250, 300, 350, 400], "Mo in a cycle": [0, 0, 0, 0.048, 0.26, 0.13, 5.3], "Si in a cycle": [0, 0, 0, 0, 0.52, 0.26, 0.0079], "Mo from the precursor alone, with no sink for its carbon": [0, 0, 0, 0.026, 0.028, 0, 0], "Mo from the precursor alone, if its residues can form solids, and its carbon graphite, with no barrier": [0, 0, 0, 0.02, 0.023, 0, 0], "atoms a nm² in a cycle with longer doses of Mo((CH3)3CN)2(N(CH3)2)2": {"300 °C, where a longer dose's amounts are still changing": {"times as long": [1, 10, 100], "Mo": [0.26, 0.49, 2.3], "Si": [0.52, 0, 0]}, "375 °C, where a longer dose's amounts are still changing": {"times as long": [1, 10, 100], "Mo": [0.25, 13, 120], "Si": [0.49, 0, 0]}, "400 °C, where a longer dose's amounts are still changing": {"times as long": [1, 10, 100], "Mo": [5.3, 42, 390], "Si": [0.0079, 0.0078, 0.0078]}}, "still_changing_in_the_last_cycle": "100, 250 and 300 to 350 °C", "earlier_cycles_that_did_grow_where_the_last_doesn't,_if_ten_or_more": {"325 °C": 83, "350 °C": 89}, "where_the_layer_swings_from_cycle_to_cycle_so_that_the_last_ones'_mean_is_given": "375 °C", "C left in broken ligands by its first dose": [1.4, 0.45, 0.97, 1.6, 1.2, 0.98, 0.98], "at_250_°C_where_the_cycles_give_no_growth": {"left_on_each_nm2": {"N*": 15, "(CH3)3CN*": 1.4, "CN*": 0.64, "Mo(CH3C(CH2)(CH3)N)((CH3)3CN)*": 0.27}, "most_limiting_step": "The face is still slowly filling with N, of which the doses remove less than they bring."}}, "RPBE": {"outcomes": {"50 to 100 °C": "no growth of Mo5Si3", "125 °C": "no growth of Mo5Si3, with solid C favoured", "150 °C": "no growth of Mo5Si3, with solid SiC favoured", "175 to 650 °C": "no growth of Mo5Si3"}, "°C": [100, 150, 200, 250, 300, 350, 400], "Mo in a cycle": [0, 0, 0, 0, 0, 0, 0], "Si in a cycle": [0, 0, 0, 0, 0, 0, 0], "Mo from the precursor alone, with no sink for its carbon": [0, 0, 0, 0, 0, 0, 0], "Mo from the precursor alone, if its residues can form solids, and its carbon graphite, with no barrier": [0, 0, 0, 0, 0, 0, 0], "still_changing_in_the_last_cycle": "150 °C", "C left in broken ligands by its first dose": [0, 0, 0, 0, 0, 0, 0], "at_400_°C_where_the_cycles_give_no_growth": {"left_on_each_nm2": {"Si*": 17}}}, "rev-vdW-DF2, if every adsorbate crowds every other": {"50 to 75 °C": "no growth of Mo5Si3, with solid Si3N4 favoured", "100 to 150 °C": "no growth of Mo5Si3, with solid C favoured", "175 to 450 °C": "no growth of Mo5Si3, with solid Si3N4 favoured", "475 to 575 °C": "no growth of Mo5Si3; the precursor by itself deposits more if its residues can form MoN", "600 to 650 °C": "no growth of Mo5Si3"}}, "one_simulated_cycle": {"about": "Cycle 45 of rev-vdW-DF2's simulation at 425 °C, on each nm². Only the largest amounts are given.", "doses": [{"dose": "Mo((CH3)3CN)2(N(CH3)2)2", "gases_given_off_less_taken_up": {"H2(g)": 0.54, "CH3C(CH2)CH3(g)": 0.42, "CH3NCH2(g)": 0.34, "Mo((CH3)3CN)2(N(CH3)2)2(g)": -0.21, "HCN(g)": 0.17}, "left_after_its_purge": {"Si*": 18, "CCC*": 5.3, "N*": 0.34}, "change_in_solids": {"MoSi2(s)": 0.21}}, {"dose": "SiH3N(CH3)2", "gases_given_off_less_taken_up": {"H2(g)": 1.4, "HCN(g)": 0.68, "SiH3N(CH3)2(g)": -0.42, "CH3NCH2(g)": 0.082}, "left_after_its_purge": {"Si*": 18, "CCC*": 5.3}, "change_in_solids": {}}]}, "simulated_window_up_to_400_°C": {"rev-vdW-DF2": "none", "r²SCAN+rVV10": "none", "optB88-vdW": "none", "RPBE": "none", "agreement": "No functional has one.", "rev-vdW-DF2, if every adsorbate crowds every other": "none", "self-limited growth, without the window's other conditions": {"rev-vdW-DF2": "none", "r²SCAN+rVV10": "none", "optB88-vdW": "275 to 300 °C", "RPBE": "none"}}}